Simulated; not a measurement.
{"material": "amorphous Ta₇₇Ga₁₈Nb₅ oxide", "family": "optical oxide films and glasses", "design": {"base": "Ta", "second": "Nb", "second_percent": 5, "third": "Ga", "third_percent": 18, "fourth": null, "fourth_percent": 0}, "nominal_atomic_percent": {"Ga": 5.42, "Nb": 1.51, "O": 69.88, "Ta": 23.19}, "method": "One cell of this glass, which learned potentials quenched from the melt and DFT then relaxed. One cell's values scatter about the glass's. Springs kept the hot anions from pairing. So fast a quench leaves more disorder than a real glass has, and the composition may really crystallise or unmix. VASP then calculated the cells in r²SCAN+rVV10 at one k-point, without spin. A cell counts as relaxed if no force is over 0.15 eV/Å. A learned potential proposes how the ions follow a strain or a field, and directions in which it slides are pinned. That can leave one cell's modulus a fifth too high. The moduli are Voigt's averages, an upper bound. Neighbours are counted within 1.32 times the cation's usual distance to its three nearest anions, and their means are over the cations. The mean bond length averages each kind of bond's median. The formation energy is from the elements' crystals and molecules, whose runs had their own cutoff and k-meshes, with no correction. The electrons' responses are plain r²SCAN's. The spectrum is of independent electrons on a finer mesh, with the empty bands raised by HSE06's shift. Tauc's line is fitted where α is 30,000 to 200,000 per cm, and no gap is given where it ends well below the cells' lowest transitions. The index is at 633 nm, from ε∞ in a finite field, with that spectrum's dispersion.", "check_against_measurements": {"summary": "Against measurements on dense films and bulk glasses of oxides and oxynitrides, this method's mean error, and its root-mean-square error in a change, were: density 1% low and 5% (45 cases); Young's modulus 18% low and 21% (29 cases); index 1% high and 3% (34 cases); dielectric constant κ 3% low and 37% (76 cases); Tauc gap 13% low and 23% (31 cases, and 1 with no value). Over amorphous materials of all sorts, they were 1% high and 2% for 50 bond lengths, and 1% high and 13% for 53 coordination numbers. No formation energy or thermal conductivity was compared.", "properties": {"density": {"bar": "met", "least_change_taken_as_resolved": "12%"}, "Young's modulus": {"bar": "missed, with an error in a change of 21% (23% among films), against a bar of 11% and 64% for predicting no change", "least_change_taken_as_resolved": "26%"}, "refractive index": {"bar": "missed, with an error in a change of 4.1% among films, against a bar of 3.5% and 19% for predicting no change", "least_change_taken_as_resolved": "7%"}, "dielectric constant κ": {"bar": "missed, with an error in a change of 37% (45% among films), against a bar of 15% and 90% for predicting no change", "least_change_taken_as_resolved": "57%"}, "Tauc gap": {"bar": "missed, with an error in a change of 23%, against a bar of 9% and 39% for predicting no change", "least_change_taken_as_resolved": "26%"}, "mean bond length": {"bar": "missed, with an error in a change of 2.7% among films, against a bar of 2% and 22% for predicting no change", "least_change_taken_as_resolved": "4%"}, "mean coordination number": {"bar": "missed, with an error in a change of 13% (15% among films), against a bar of 10% and 69% for predicting no change", "least_change_taken_as_resolved": "17%"}}}, "atoms_in_the_cell": {"Ga": 5, "Nb": 2, "O": 70, "Ta": 23}, "density_g_per_cm3": 6.791, "youngs_modulus_gpa": 76.173, "mean_coordination": 5.333, "mean_bond_length_angstrom": 1.95, "formation_energy_ev_per_atom": -2.866, "static_dielectric_constant": 17.401, "refractive_index": 2.026, "tauc_gap_ev": 4.605, "bulk_modulus_gpa": 55.839, "shear_modulus_gpa": 29.927, "electronic_dielectric_constant": 3.945, "hse06_gap_between_levels_at_gamma_ev": 4.511, "failures": [], "structure_from_the_learned_potential": {"cubic_cell_side_angstrom": 11.365, "positions_angstrom": {"Ga": [[0.25, 5.896, 9.68], [2.867, 5.138, 10.974], [7.377, 6.466, 1.358], [10.307, 1.607, 1.222], [7.361, 8.204, 7.862]], "Nb": [[5.716, 4.872, 4.235], [2.065, 5.065, 2.973]], "O": [[5.697, 1.502, 0.64], [3.368, 7.564, 7.293], [4.944, 6.068, 5.534], [8.222, 1.596, 6.985], [2.792, 1.775, 10.707], [1.041, 7.008, 2.725], [8.398, 2.14, 4.455], [9.128, 10.757, 2.777], [1.006, 7.974, 6.38], [1.98, 0.539, 4.284], [0.074, 1.631, 2.624], [7.725, 10.864, 5.304], [6.559, 8.17, 6.23], [0.644, 4.9, 7.277], [10.243, 10.916, 6.113], [1.93, 5.128, 1.167], [1.617, 10.464, 6.818], [6.312, 6.411, 3.098], [4.203, 3.932, 11.164], [10.113, 3.73, 6.158], [3.988, 10.82, 0.615], [7.474, 6.387, 10.744], [3.385, 4.836, 7.373], [4.342, 9.734, 6.596], [2.062, 2.49, 8.056], [9.571, 0.185, 8.828], [4.2, 1.072, 6.811], [7.899, 3.967, 7.874], [0.597, 7.026, 11.126], [9.577, 9.192, 10.693], [11.192, 2.565, 11.3], [1.665, 9.76, 0.02], [5.505, 9.26, 2.147], [4.594, 0.48, 9.66], [10.973, 8.98, 1.669], [4.839, 2.922, 8.545], [7.399, 10.471, 0.612], [2.133, 3.098, 5.696], [1.864, 6.112, 4.97], [0.933, 0.398, 9.93], [5.572, 6.919, 0.774], [8.519, 1.936, 1.68], [10.204, 11.339, 0.371], [1.451, 4.427, 9.974], [5.966, 8.355, 9.112], [8.005, 4.733, 1.374], [0.559, 4.143, 3.741], [9.945, 5.245, 9.678], [6.271, 0.446, 2.998], [5.973, 3.582, 2.706], [4.82, 3.45, 5.383], [8.35, 7.98, 1.654], [2.741, 3.2, 2.955], [0.318, 9.345, 8.948], [6.024, 5.518, 8.942], [6.61, 10.999, 7.768], [4.23, 8.294, 4.182], [11.041, 2.499, 8.529], [3.887, 5.734, 3.116], [3.123, 9.983, 8.97], [3.086, 7.939, 1.497], [1.357, 6.939, 8.583], [8.696, 9.366, 7.82], [7.316, 4.535, 5.096], [10.204, 7.077, 4.675], [0.465, 9.547, 4.237], [8.347, 6.688, 8.02], [0.126, 1.655, 5.51], [3.68, 6.585, 10.261], [6.755, 3.302, 10.704]], "Ta": [[3.781, 2.984, 6.857], [4.662, 7.548, 2.425], [4.987, 2.489, 10.361], [2.821, 11.14, 10.56], [0.651, 11.04, 5.358], [1.033, 2.477, 9.904], [2.09, 6.043, 6.877], [0.46, 3.029, 6.881], [8.604, 11.066, 7.089], [8.364, 3.266, 6.171], [10.611, 10.623, 9.974], [5.795, 10.969, 1.356], [5.547, 6.822, 10.113], [7.112, 3.13, 1.275], [0.458, 7.626, 4.499], [1.315, 2.328, 3.818], [1.181, 8.167, 1.029], [4.781, 7.942, 5.92], [4.802, 11.032, 7.844], [8.119, 5.335, 9.174], [7.98, 0.477, 3.783], [9.178, 9.542, 1.192], [1.773, 8.856, 7.941]]}}, "structure_relaxed_by_dft": {"cubic_cell_side_angstrom": 11.246, "positions_angstrom": {"Ga": [[0.207, 5.879, 9.339], [2.783, 5.212, 10.778], [7.214, 6.471, 1.412], [10.299, 1.516, 1.199], [7.315, 8.133, 7.805]], "Nb": [[5.474, 4.755, 4.162], [1.922, 4.966, 2.879]], "O": [[5.687, 1.656, 0.687], [3.585, 7.288, 7.586], [4.311, 5.986, 5.579], [8.101, 1.563, 6.885], [2.848, 1.879, 10.51], [0.794, 6.82, 2.65], [8.176, 2.187, 4.38], [9.042, 10.724, 2.682], [1.876, 7.923, 5.99], [2.176, 0.48, 4.331], [0.324, 1.331, 2.479], [7.547, 10.704, 5.235], [6.421, 7.978, 6.193], [0.795, 4.824, 7.078], [10.085, 10.837, 5.79], [1.831, 5.07, 1.07], [1.5, 10.35, 6.814], [6.144, 6.407, 3.209], [4.198, 4.08, 10.962], [9.944, 3.708, 6.055], [3.747, 10.967, 0.882], [7.331, 6.409, 10.674], [3.399, 4.565, 7.548], [4.004, 9.505, 6.796], [2.003, 2.301, 7.876], [9.672, 0.132, 8.586], [4.232, 0.886, 6.928], [7.702, 3.896, 7.837], [0.572, 6.973, 10.832], [9.402, 9.066, 10.47], [11.117, 2.594, 11.203], [1.533, 9.702, 0.052], [5.381, 9.202, 2.014], [4.661, 0.395, 9.759], [10.726, 8.843, 1.596], [4.943, 2.761, 8.466], [7.237, 10.467, 0.502], [2.165, 3.06, 5.575], [1.739, 5.831, 4.81], [0.964, 0.453, 9.841], [5.404, 6.82, 0.819], [8.532, 1.979, 1.633], [10.105, 11.19, 0.259], [1.444, 4.434, 9.728], [5.898, 8.451, 9.046], [7.944, 4.788, 1.496], [0.494, 3.884, 3.527], [9.81, 5.147, 9.554], [6.153, 0.46, 2.992], [5.888, 3.6, 2.71], [4.744, 3.342, 5.362], [8.106, 8.03, 1.673], [2.828, 3.181, 2.878], [0.519, 9.167, 8.832], [5.837, 5.546, 8.879], [6.64, 10.754, 7.732], [4.196, 8.335, 4.173], [10.895, 2.574, 8.398], [3.777, 5.672, 3.053], [3.174, 9.834, 9.095], [2.896, 7.9, 1.616], [1.323, 6.87, 8.188], [8.735, 9.182, 7.593], [7.063, 4.581, 5.114], [10.301, 7.131, 5.17], [0.61, 9.41, 4.123], [8.178, 6.561, 8.006], [0.168, 1.63, 5.308], [3.532, 6.758, 10.224], [6.795, 3.44, 10.614]], "Ta": [[3.725, 2.793, 6.864], [4.523, 7.504, 2.464], [4.924, 2.537, 10.298], [2.744, 11.081, 10.555], [0.701, 10.896, 5.256], [0.996, 2.51, 9.747], [2.389, 5.878, 6.685], [0.434, 3.017, 6.695], [8.586, 10.926, 6.956], [8.174, 3.275, 6.116], [10.611, 10.37, 9.78], [5.647, 10.934, 1.346], [5.416, 6.884, 10.024], [7.121, 3.158, 1.271], [0.594, 7.504, 4.482], [1.469, 2.174, 3.702], [1.045, 8.044, 0.978], [4.639, 7.855, 5.931], [4.849, 10.764, 8.005], [7.946, 5.217, 9.194], [7.872, 0.473, 3.761], [8.972, 9.534, 1.077], [2.061, 8.732, 7.807]]}}, "run_times": ["melt and quench on the learned potential PET-MAD-S 1.6 (with VASP's single points, to correct its pressure), 6 runs (99 to 100 atoms): 6,770 to 7,978 s each on 4 vCPUs (AMD EPYC).", "r²SCAN+rVV10 relaxation in VASP, 6 runs (99 to 100 atoms): 528 to 2,370 s each on 16 vCPUs (AMD EPYC, Intel Xeon).", "r²SCAN response to a field in VASP, 4 runs (99 to 100 atoms): 1,554 to 4,529 s each on 16 vCPUs (AMD EPYC).", "r²SCAN response to a field in VASP (again, by damped steps, as the Born charges had missed their sum rule) (100 atoms): 4,582 s on 16 vCPUs (AMD EPYC).", "r²SCAN+rVV10 force constants in VASP, 4 runs (99 to 100 atoms): 988 to 1,763 s each on 16 vCPUs (AMD EPYC, Intel Xeon).", "r²SCAN+rVV10 elastic constants in VASP, 6 runs (99 to 100 atoms): 1,269 to 2,173 s each on 16 vCPUs (AMD EPYC).", "HSE06 levels in VASP, 4 runs (99 to 100 atoms): 153 to 599 s each on 16 vCPUs (AMD EPYC, Intel Xeon).", "r²SCAN optical spectrum in VASP, 4 runs (99 to 100 atoms): 547 to 1,072 s each on 16 vCPUs (AMD EPYC, Intel Xeon)."]}